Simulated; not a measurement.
{"material": "MgAu on 3C-SiC(001)", "family": "contacts to silicon carbide", "design": {"semiconductor": "3C-SiC", "face": "(001)", "contact": "MgAu"}, "name": "MgAu on 3C-SiC(001)", "semiconductor": "3C-SiC", "semiconductor_face": "(001)", "contact": "MgAu", "contact_structure": "relaxed from COD 1510230", "contact_space_group": "Pm-3m", "spin": "none, so any magnetic order is left out", "terminating_element": null, "segregated_element": null, "method": "Periodic cells of alternating semiconductor and contact, each with two interfaces and its own orientation of the contact, which takes the strain. The learned potential PET-MAD chose each cell's endings and arrangement. Our DFT code then relaxed all but the semiconductor's middle in r²SCAN (PAW, 480 eV). A barrier joins r²SCAN's Fermi level to the bulk's HSE06 band edges through the electrostatic potential in that middle, with spin–orbit coupling in the valence edge. It and the interface energy are means of the cell's two interfaces. The interface energy is against the bulk semiconductor and the strained contact, whose strain energy is the learned potential's, at the chemical potentials given, which are in the middle of any range that is left free, and against the pure element for any added atoms. That with no reservoir has each cell at the potentials that favour it least, of those that the two crystals allow. A relaxation has settled once its forces are under 0.12 eV/Å and the next step promises under 0.03 eV, or once they are under 0.35 eV/Å and two steps have gained under 0.03 eV.", "check_against_measurements": {"summary": "This method failed its comparison with measurements on such contacts. Against 8 published barriers of cleanly laid or reacted contacts on bare 6H-SiC, it was 0.39 eV off (root mean square), and 0.18 eV too high on average. Seven more, on oxygen-covered 3C-SiC, were 0.71 eV too low. Over all 15, the difference between two contacts was 0.51 eV off, which is worse than the 0.41 eV of predicting none, and had the right sign in only 12 of 23 pairs that differ by 0.2 eV or more. Most compounds, and interface energies, are unchecked. The calculated gaps are 0.11 to 0.14 eV under the measured ones in Hara's thesis (Kyoto University). So these values are this method's, and aren't known to be a real contact's.", "properties": {}}, "notes": ["every interface is clean and at 0 K; the search lets the outer 3 to 4 Å of each crystal mix, which for a reactive metal can take up most or all of the contact, as that may be only 11 Å thick", "the search is short and can miss the lowest arrangement, and the barriers have no image lowering or band bending", "the k-mesh is shifted to leave out the zone's centre, so states at a band's very edge aren't sampled; a negative barrier means that the Fermi level lies in the band, and its size is rough", "VASP supplied the band edges' small steps from the k-mesh to the true extrema, and the spin–orbit shift"], "electron_barrier_eV": 0.4, "hole_barrier_eV": 1.82, "hse06_band_gap_eV": 2.22, "interface_energy_J_per_m2": 1.71, "interface_energy_with_no_reservoir_J_per_m2": 2.3, "values_are": "means over the cells", "cells_without_a_result": 0, "barrier_standard_error_eV": 0.14, "barrier_standard_error_is": "from the 0.27 eV by which such a contact's cells usually scatter", "chemical_potentials_against_the_elements_eV": {"Si": -0.36, "C": -0.36, "Mg": -0.61, "Au": -0.61}, "cells": [{"contact_face": "(100)", "contact_strains_percent": [-5.9, -5.9], "area_angstrom2": 37.9, "formula": "C36Au20Mg16Si40", "electron_barrier_eV": 0.28, "hole_barrier_eV": 1.94, "interface_energy_J_per_m2": 1.39, "k_mesh": [4, 4, 1], "largest_force_eV_per_angstrom": 0.083, "relaxation_settled": true, "thickest_mixed_layer_angstrom": 0.0, "contact_atoms": 36, "contact_atoms_over_3.6_angstrom_from_the_semiconductors": 28, "structure_from_the_learned_potential": {"lattice_angstrom": [[6.157, 0.0, 0.0], [0.0, 6.157, 0.0], [-3.069, -0.016, 37.945]], "species": ["Mg", "Mg", "Mg", "Mg", "Au", "Au", "Au", "Au", "Si", "Si", "Si", "Si", "C", "C", "C", "C", "Si", "Si", "Si", "Si", "C", "C", "C", "C", "Si", "Si", "Si", "Si", "C", "C", "C", "C", "Si", "Si", "Si", "Si", "C", "C", "C", "C", "Si", "Si", "Si", "Si", "C", "C", "C", "C", "Si", "Si", "Si", "Si", "C", "C", "C", "C", "Si", "Si", "Si", "Si", "C", "C", "C", "C", "Si", "Si", "Si", "Si", "C", "C", "C", "C", "Si", "Si", "Si", "Si", "C", "C", "C", "C", "Si", "Si", "Si", "Si", "Au", "Au", "Au", "Au", "Mg", "Mg", "Mg", "Mg", "Au", "Au", "Au", "Au", "Mg", "Mg", "Mg", "Mg", "Au", "Au", "Au", "Au", "Mg", "Mg", "Mg", "Mg", "Au", "Au", "Au", "Au"], "cartesian_positions_angstrom": [[1.543, 3.079, -14.095], [4.622, 3.079, -14.095], [1.543, 6.157, -14.095], [4.622, 6.157, -14.095], [0.004, 4.62, -12.247], [3.082, 1.542, -12.247], [0.004, 1.542, -12.246], [3.082, 4.62, -12.246], [4.62, 1.545, -10.349], [4.62, 4.624, -10.349], [1.541, 4.624, -10.349], [1.541, 1.545, -10.349], [4.617, 6.163, -9.265], [4.617, 3.084, -9.266], [1.539, 3.084, -9.266], [1.538, 0.005, -9.265], [3.078, 0.003, -8.17], [-0.0, 3.083, -8.17], [-0.0, 0.003, -8.168], [3.078, 3.083, -8.169], [3.077, 1.542, -7.088], [3.077, 4.621, -7.087], [-0.002, 1.543, -7.088], [-0.002, 4.62, -7.086], [1.538, 4.62, -5.987], [1.538, 1.541, -5.989], [4.616, 4.62, -5.987], [4.617, 1.541, -5.988], [1.539, 0.002, -4.904], [1.539, 3.079, -4.905], [4.617, 0.002, -4.904], [4.618, 3.08, -4.904], [3.079, 3.079, -3.81], [3.079, 0.0, -3.81], [6.157, 3.079, -3.81], [6.157, 0.0, -3.81], [3.079, 4.618, -2.721], [3.079, 1.539, -2.721], [6.157, 4.618, -2.721], [6.157, 1.539, -2.721], [4.618, 1.539, -1.633], [4.618, 4.618, -1.633], [1.539, 1.539, -1.633], [1.539, 4.618, -1.633], [4.618, 3.079, -0.544], [4.618, 0.0, -0.544], [1.539, 3.079, -0.544], [1.539, 0.0, -0.544], [0.0, 0.0, 0.544], [0.0, 3.079, 0.544], [3.079, 0.0, 0.544], [3.079, 3.079, 0.544], [0.0, 1.539, 1.633], [0.0, 4.618, 1.633], [3.079, 1.539, 1.633], [3.079, 4.618, 1.633], [1.539, 4.618, 2.721], [1.539, 1.539, 2.721], [4.618, 4.618, 2.721], [4.618, 1.539, 2.721], [1.539, 0.0, 3.81], [1.539, 3.079, 3.81], [4.618, 0.0, 3.81], [4.618, 3.079, 3.81], [3.079, 3.076, 4.894], [3.079, -0.003, 4.894], [6.157, 3.076, 4.894], [6.157, -0.002, 4.894], [6.158, 4.616, 5.992], [3.078, 1.537, 5.992], [3.079, 4.615, 5.993], [6.157, 1.537, 5.993], [4.618, 1.535, 7.075], [4.619, 4.614, 7.075], [1.54, 1.535, 7.075], [1.54, 4.613, 7.075], [4.618, 6.153, 8.17], [1.54, 3.074, 8.17], [4.618, 3.074, 8.17], [1.54, -0.004, 8.17], [3.08, 6.151, 9.251], [0.002, 3.073, 9.251], [3.08, 3.072, 9.252], [6.159, 6.151, 9.252], [3.085, 4.611, 11.149], [3.085, 1.532, 11.149], [0.006, 4.611, 11.149], [0.006, 1.532, 11.149], [4.625, 3.07, 12.996], [4.625, 6.149, 12.996], [1.546, 3.07, 12.996], [1.546, 6.149, 12.996], [0.007, 1.528, 14.789], [0.007, 4.606, 14.789], [3.086, 1.528, 14.789], [3.086, 4.606, 14.789], [4.627, 6.146, 16.601], [4.627, 3.067, 16.601], [1.549, 6.146, 16.601], [1.549, 3.067, 16.601], [0.011, 1.525, 18.42], [0.011, 4.604, 18.42], [3.089, 1.525, 18.42], [3.089, 4.604, 18.42], [4.63, 6.143, 20.243], [4.63, 3.065, 20.243], [1.551, 6.143, 20.243], [1.551, 3.065, 20.243], [0.013, 1.523, 22.047], [0.013, 4.602, 22.047], [3.092, 1.523, 22.047], [3.092, 4.602, 22.046]]}, "structure_relaxed_in_r2scan": {"lattice_angstrom": [[6.157, 0.0, 0.0], [0.0, 6.157, 0.0], [-3.069, -0.014, 38.07]], "species": ["Mg", "Mg", "Mg", "Mg", "Au", "Au", "Au", "Au", "Si", "Si", "Si", "Si", "C", "C", "C", "C", "Si", "Si", "Si", "Si", "C", "C", "C", "C", "Si", "Si", "Si", "Si", "C", "C", "C", "C", "Si", "Si", "Si", "Si", "C", "C", "C", "C", "Si", "Si", "Si", "Si", "C", "C", "C", "C", "Si", "Si", "Si", "Si", "C", "C", "C", "C", "Si", "Si", "Si", "Si", "C", "C", "C", "C", "Si", "Si", "Si", "Si", "C", "C", "C", "C", "Si", "Si", "Si", "Si", "C", "C", "C", "C", "Si", "Si", "Si", "Si", "Au", "Au", "Au", "Au", "Mg", "Mg", "Mg", "Mg", "Au", "Au", "Au", "Au", "Mg", "Mg", "Mg", "Mg", "Au", "Au", "Au", "Au", "Mg", "Mg", "Mg", "Mg", "Au", "Au", "Au", "Au"], "cartesian_positions_angstrom": [[1.54, 3.08, -14.135], [4.619, 3.08, -14.135], [1.54, 6.159, -14.134], [4.619, 6.159, -14.134], [0.001, 4.62, -12.257], [3.08, 1.541, -12.257], [0.001, 1.541, -12.258], [3.08, 4.62, -12.257], [4.618, 1.54, -10.338], [4.618, 4.619, -10.338], [1.54, 4.619, -10.338], [1.54, 1.541, -10.338], [4.618, 6.159, -9.265], [4.618, 3.08, -9.266], [1.539, 3.08, -9.266], [1.539, 0.001, -9.266], [3.078, 0.001, -8.178], [-0.0, 3.079, -8.178], [-0.0, 0.001, -8.178], [3.078, 3.08, -8.179], [3.079, 1.54, -7.082], [3.078, 4.618, -7.082], [-0.001, 1.54, -7.082], [0.0, 4.619, -7.082], [1.539, 4.619, -5.991], [1.539, 1.54, -5.992], [4.618, 4.619, -5.992], [4.617, 1.54, -5.991], [1.539, 0.001, -4.9], [1.539, 3.079, -4.9], [4.618, 0.0, -4.9], [4.618, 3.08, -4.9], [3.079, 3.079, -3.81], [3.079, 0.0, -3.81], [6.157, 3.079, -3.81], [6.157, 0.0, -3.81], [3.079, 4.618, -2.721], [3.079, 1.539, -2.721], [6.157, 4.618, -2.721], [6.157, 1.539, -2.721], [4.618, 1.539, -1.633], [4.618, 4.618, -1.633], [1.539, 1.539, -1.633], [1.539, 4.618, -1.633], [4.618, 3.079, -0.544], [4.618, 0.0, -0.544], [1.539, 3.079, -0.544], [1.539, 0.0, -0.544], [0.0, 0.0, 0.544], [0.0, 3.079, 0.544], [3.079, 0.0, 0.544], [3.079, 3.079, 0.544], [0.0, 1.539, 1.633], [0.0, 4.618, 1.633], [3.079, 1.539, 1.633], [3.079, 4.618, 1.633], [1.539, 4.618, 2.721], [1.539, 1.539, 2.721], [4.618, 4.618, 2.721], [4.618, 1.539, 2.721], [1.539, 0.0, 3.81], [1.539, 3.079, 3.81], [4.618, 0.0, 3.81], [4.618, 3.079, 3.81], [3.079, 3.078, 4.899], [3.079, -0.001, 4.899], [6.157, 3.078, 4.899], [6.157, -0.001, 4.899], [6.158, 4.617, 5.988], [3.079, 1.538, 5.988], [3.079, 4.617, 5.988], [6.158, 1.538, 5.988], [4.618, 1.538, 7.082], [4.618, 4.616, 7.082], [1.54, 1.538, 7.082], [1.54, 4.616, 7.082], [4.618, 6.155, 8.167], [1.54, 3.076, 8.168], [4.619, 3.076, 8.168], [1.54, -0.002, 8.167], [3.079, 6.154, 9.237], [0.001, 3.075, 9.237], [3.079, 3.075, 9.237], [6.158, 6.154, 9.237], [3.083, 4.614, 11.152], [3.083, 1.535, 11.152], [0.004, 4.614, 11.152], [0.004, 1.535, 11.152], [4.624, 3.072, 13.009], [4.624, 6.151, 13.009], [1.545, 3.072, 13.009], [1.545, 6.151, 13.009], [0.007, 1.531, 14.839], [0.007, 4.609, 14.839], [3.085, 1.531, 14.839], [3.085, 4.609, 14.839], [4.626, 6.147, 16.637], [4.626, 3.069, 16.637], [1.548, 6.147, 16.637], [1.548, 3.069, 16.637], [0.009, 1.528, 18.457], [0.009, 4.607, 18.457], [3.088, 1.528, 18.457], [3.088, 4.607, 18.457], [4.628, 6.145, 20.278], [4.628, 3.066, 20.278], [1.55, 6.145, 20.278], [1.55, 3.066, 20.278], [0.011, 1.526, 22.081], [0.011, 4.605, 22.081], [3.089, 1.526, 22.081], [3.089, 4.605, 22.081]]}}, {"contact_face": "(110)", "contact_strains_percent": [-0.2, -5.9], "area_angstrom2": 56.9, "formula": "C54Au24Mg24Si60", "electron_barrier_eV": 0.4, "hole_barrier_eV": 1.82, "interface_energy_J_per_m2": 1.84, "rough_electron_barriers_at_the_semiconductors_upper_and_lower_faces_from_the_field_in_its_middle_eV": [0.24, 0.55], "k_mesh": [4, 4, 1], "largest_force_eV_per_angstrom": 0.103, "relaxation_settled": true, "thickest_mixed_layer_angstrom": 0.0, "contact_atoms": 48, "contact_atoms_over_3.6_angstrom_from_the_semiconductors": 32, "structure_from_the_learned_potential": {"lattice_angstrom": [[6.157, 0.0, 0.0], [0.0, 9.236, 0.0], [-1.532, 1.036, 36.21]], "species": ["Mg", "Mg", "Mg", "Mg", "Au", "Au", "Au", "Au", "Au", "Au", "Mg", "Mg", "Au", "Au", "Mg", "Mg", "Si", "Si", "Si", "Si", "Si", "Si", "C", "C", "C", "C", "C", "C", "Si", "Si", "Si", "Si", "Si", "Si", "C", "C", "C", "C", "C", "C", "Si", "Si", "Si", "Si", "Si", "Si", "C", "C", "C", "C", "C", "C", "Si", "Si", "Si", "Si", "Si", "Si", "C", "C", "C", "C", "C", "C", "Si", "Si", "Si", "Si", "Si", "Si", "C", "C", "C", "C", "C", "C", "Si", "Si", "Si", "Si", "Si", "Si", "C", "C", "C", "C", "C", "C", "Si", "Si", "Si", "Si", "Si", "Si", "C", "C", "C", "C", "C", "C", "Si", "Si", "Si", "Si", "Si", "Si", "C", "C", "C", "C", "C", "C", "Si", "Si", "Si", "Si", "Si", "Si", "C", "C", "C", "C", "C", "C", "Si", "Si", "Si", "Si", "Si", "Si", "Au", "Au", "Au", "Au", "Mg", "Mg", "Mg", "Mg", "Mg", "Mg", "Au", "Au", "Au", "Au", "Mg", "Mg", "Au", "Au", "Au", "Au", "Mg", "Mg", "Mg", "Mg", "Au", "Au", "Au", "Au", "Mg", "Mg", "Mg", "Mg"], "cartesian_positions_angstrom": [[-0.001, 7.603, -15.219], [3.077, 7.593, -15.179], [-0.001, 2.972, -14.92], [3.078, 2.994, -14.909], [1.519, 0.641, -15.039], [4.638, 0.639, -15.044], [4.658, 5.319, -14.895], [1.499, 5.32, -14.896], [4.648, 7.679, -12.789], [1.509, 7.679, -12.788], [3.08, 0.76, -12.751], [3.077, 5.354, -12.676], [1.485, 3.049, -12.505], [4.676, 3.052, -12.502], [-0.0, 0.716, -12.524], [-0.001, 5.408, -12.431], [1.877, 7.699, -10.343], [4.275, 7.698, -10.343], [1.846, 1.579, -10.317], [1.834, 4.591, -10.308], [4.32, 4.589, -10.309], [4.307, 1.576, -10.318], [4.617, 0.004, -9.291], [1.539, 0.004, -9.29], [4.616, 6.163, -9.283], [1.54, 6.163, -9.281], [1.561, 3.081, -9.214], [4.594, 3.08, -9.214], [6.156, 6.163, -8.213], [-0.0, 0.002, -8.219], [-0.001, 3.08, -8.18], [3.078, 0.009, -8.162], [3.079, 6.158, -8.156], [3.078, 3.082, -8.104], [6.156, 7.701, -7.113], [-0.0, 4.629, -7.1], [-0.001, 1.533, -7.101], [3.078, 7.702, -7.081], [3.078, 1.531, -7.056], [3.078, 4.633, -7.055], [1.532, 7.7, -5.996], [4.625, 7.699, -5.996], [4.626, 1.535, -5.986], [4.626, 4.626, -5.986], [1.53, 4.626, -5.985], [1.53, 1.534, -5.986], [1.535, 3.08, -4.903], [1.535, 6.163, -4.902], [1.535, -0.002, -4.9], [4.621, 3.08, -4.903], [4.621, 6.163, -4.901], [4.621, -0.002, -4.901], [3.079, 0.0, -3.81], [3.079, 3.079, -3.81], [3.079, 6.157, -3.81], [6.157, 0.0, -3.81], [6.157, 3.079, -3.81], [6.157, 6.157, -3.81], [3.079, 1.539, -2.721], [3.079, 4.618, -2.721], [3.079, 7.696, -2.721], [6.157, 1.539, -2.721], [6.157, 4.618, -2.721], [6.157, 7.696, -2.721], [4.618, 7.696, -1.633], [4.618, 1.539, -1.633], [4.618, 4.618, -1.633], [1.539, 7.696, -1.633], [1.539, 1.539, -1.633], [1.539, 4.618, -1.633], [4.618, 0.0, -0.544], [4.618, 3.079, -0.544], [4.618, 6.157, -0.544], [1.539, 0.0, -0.544], [1.539, 3.079, -0.544], [1.539, 6.157, -0.544], [0.0, 6.157, 0.544], [0.0, 0.0, 0.544], [0.0, 3.079, 0.544], [3.079, 6.157, 0.544], [3.079, 0.0, 0.544], [3.079, 3.079, 0.544], [0.0, 7.696, 1.633], [0.0, 1.539, 1.633], [0.0, 4.618, 1.633], [3.079, 7.696, 1.633], [3.079, 1.539, 1.633], [3.079, 4.618, 1.633], [1.539, 4.618, 2.721], [1.539, 7.696, 2.721], [1.539, 1.539, 2.721], [4.618, 4.618, 2.721], [4.618, 7.696, 2.721], [4.618, 1.539, 2.721], [1.539, 6.157, 3.81], [1.539, 0.0, 3.81], [1.539, 3.079, 3.81], [4.618, 6.157, 3.81], [4.618, 0.0, 3.81], [4.618, 3.079, 3.81], [3.079, 3.073, 4.889], [3.079, 6.167, 4.894], [3.079, -0.011, 4.903], [6.157, 3.074, 4.889], [6.157, 6.167, 4.894], [6.157, -0.01, 4.904], [3.078, 4.626, 5.959], [6.157, 4.626, 5.959], [3.078, 1.527, 5.991], [6.157, 1.527, 5.991], [6.157, 7.692, 6.031], [3.079, 7.692, 6.031], [1.54, 4.623, 7.027], [4.618, 4.623, 7.027], [4.618, 1.54, 7.071], [1.54, 1.541, 7.071], [1.54, 7.679, 7.133], [4.618, 7.679, 7.133], [1.539, 3.09, 8.105], [4.618, 3.09, 8.104], [1.54, 6.122, 8.201], [4.619, 6.122, 8.201], [1.539, 0.013, 8.214], [4.618, 0.013, 8.215], [3.079, 3.297, 9.161], [6.157, 3.297, 9.162], [3.081, 5.792, 9.258], [0.002, 5.791, 9.258], [3.078, 0.102, 9.293], [0.0, 0.102, 9.293], [3.08, 1.807, 11.119], [0.002, 1.807, 11.119], [3.08, 6.419, 11.62], [-0.0, 6.419, 11.62], [4.616, 8.692, 11.613], [1.538, 8.69, 11.614], [4.617, 4.061, 11.779], [1.538, 4.062, 11.778], [4.616, 1.631, 13.782], [1.538, 1.63, 13.78], [6.155, 8.518, 13.917], [3.08, 8.518, 13.917], [3.077, 3.907, 14.18], [0.001, 3.907, 14.18], [4.618, 6.225, 14.079], [1.539, 6.226, 14.074], [0.008, 6.316, 16.503], [0.004, 1.688, 16.24], [3.077, 6.316, 16.503], [3.08, 1.688, 16.24], [4.62, 3.998, 16.54], [4.62, 8.621, 16.272], [1.542, 3.995, 16.543], [1.541, 8.625, 16.264], [0.007, 3.981, 18.935], [0.015, 8.61, 18.604], [3.082, 3.98, 18.935], [3.075, 8.611, 18.604], [4.623, 1.679, 18.705], [4.622, 6.297, 18.878], [1.544, 1.682, 18.729], [1.544, 6.295, 18.91]]}, "structure_relaxed_in_r2scan": {"lattice_angstrom": [[6.157, 0.0, 0.0], [0.0, 9.236, 0.0], [-1.537, 1.181, 36.323]], "species": ["Mg", "Mg", "Mg", "Mg", "Au", "Au", "Au", "Au", "Au", "Au", "Mg", "Mg", "Au", "Au", "Mg", "Mg", "Si", "Si", "Si", "Si", "Si", "Si", "C", "C", "C", "C", "C", "C", "Si", "Si", "Si", "Si", "Si", "Si", "C", "C", "C", "C", "C", "C", "Si", "Si", "Si", "Si", "Si", "Si", "C", "C", "C", "C", "C", "C", "Si", "Si", "Si", "Si", "Si", "Si", "C", "C", "C", "C", "C", "C", "Si", "Si", "Si", "Si", "Si", "Si", "C", "C", "C", "C", "C", "C", "Si", "Si", "Si", "Si", "Si", "Si", "C", "C", "C", "C", "C", "C", "Si", "Si", "Si", "Si", "Si", "Si", "C", "C", "C", "C", "C", "C", "Si", "Si", "Si", "Si", "Si", "Si", "C", "C", "C", "C", "C", "C", "Si", "Si", "Si", "Si", "Si", "Si", "C", "C", "C", "C", "C", "C", "Si", "Si", "Si", "Si", "Si", "Si", "Au", "Au", "Au", "Au", "Mg", "Mg", "Mg", "Mg", "Mg", "Mg", "Au", "Au", "Au", "Au", "Mg", "Mg", "Au", "Au", "Au", "Au", "Mg", "Mg", "Mg", "Mg", "Au", "Au", "Au", "Au", "Mg", "Mg", "Mg", "Mg"], "cartesian_positions_angstrom": [[0.0, 7.591, -15.224], [3.079, 7.576, -15.187], [0.001, 2.969, -14.959], [3.079, 2.986, -14.948], [1.518, 0.632, -15.05], [4.64, 0.633, -15.049], [4.66, 5.329, -14.906], [1.499, 5.33, -14.907], [4.647, 7.66, -12.768], [1.511, 7.662, -12.769], [3.08, 0.747, -12.718], [3.079, 5.313, -12.651], [1.514, 3.006, -12.571], [4.646, 3.008, -12.571], [0.0, 0.722, -12.468], [0.001, 5.339, -12.404], [1.873, 7.702, -10.329], [4.285, 7.702, -10.329], [1.818, 1.567, -10.334], [1.787, 4.607, -10.331], [4.371, 4.606, -10.331], [4.34, 1.567, -10.334], [4.616, 0.007, -9.277], [1.542, 0.007, -9.277], [4.612, 6.166, -9.267], [1.545, 6.167, -9.267], [1.57, 3.084, -9.23], [4.587, 3.084, -9.23], [6.157, 6.167, -8.209], [0.0, 0.002, -8.213], [0.0, 3.082, -8.2], [3.079, 0.009, -8.156], [3.079, 6.161, -8.15], [3.078, 3.084, -8.111], [6.157, 7.702, -7.101], [-0.0, 4.625, -7.1], [-0.0, 1.54, -7.101], [3.079, 7.703, -7.067], [3.079, 1.535, -7.053], [3.079, 4.631, -7.051], [1.531, 7.701, -5.994], [4.626, 7.701, -5.994], [4.628, 1.538, -5.989], [4.628, 4.624, -5.988], [1.529, 4.624, -5.989], [1.529, 1.538, -5.989], [1.535, 3.08, -4.899], [1.534, 6.162, -4.897], [1.534, 0.001, -4.896], [4.622, 3.08, -4.899], [4.622, 6.162, -4.897], [4.622, 0.0, -4.896], [3.079, 0.0, -3.81], [3.079, 3.079, -3.81], [3.079, 6.157, -3.81], [6.157, 0.0, -3.81], [6.157, 3.079, -3.81], [6.157, 6.157, -3.81], [3.079, 1.539, -2.721], [3.079, 4.618, -2.721], [3.079, 7.696, -2.721], [6.157, 1.539, -2.721], [6.157, 4.618, -2.721], [6.157, 7.696, -2.721], [4.618, 7.696, -1.633], [4.618, 1.539, -1.633], [4.618, 4.618, -1.633], [1.539, 7.696, -1.633], [1.539, 1.539, -1.633], [1.539, 4.618, -1.633], [4.618, 0.0, -0.544], [4.618, 3.079, -0.544], [4.618, 6.157, -0.544], [1.539, 0.0, -0.544], [1.539, 3.079, -0.544], [1.539, 6.157, -0.544], [0.0, 6.157, 0.544], [0.0, 0.0, 0.544], [0.0, 3.079, 0.544], [3.079, 6.157, 0.544], [3.079, 0.0, 0.544], [3.079, 3.079, 0.544], [0.0, 7.696, 1.633], [0.0, 1.539, 1.633], [0.0, 4.618, 1.633], [3.079, 7.696, 1.633], [3.079, 1.539, 1.633], [3.079, 4.618, 1.633], [1.539, 4.618, 2.721], [1.539, 7.696, 2.721], [1.539, 1.539, 2.721], [4.618, 4.618, 2.721], [4.618, 7.696, 2.721], [4.618, 1.539, 2.721], [1.539, 6.157, 3.81], [1.539, 0.0, 3.81], [1.539, 3.079, 3.81], [4.618, 6.157, 3.81], [4.618, 0.0, 3.81], [4.618, 3.079, 3.81], [3.078, 3.074, 4.891], [3.078, 6.165, 4.896], [3.078, -0.013, 4.907], [6.157, 3.073, 4.891], [6.157, 6.166, 4.896], [6.157, -0.013, 4.907], [3.079, 4.623, 5.951], [6.157, 4.624, 5.95], [3.078, 1.526, 5.983], [6.158, 1.526, 5.983], [6.158, 7.69, 6.026], [3.078, 7.69, 6.026], [1.539, 4.621, 7.026], [4.618, 4.621, 7.026], [4.618, 1.538, 7.066], [1.539, 1.538, 7.068], [1.539, 7.674, 7.136], [4.618, 7.674, 7.134], [1.54, 3.086, 8.089], [4.618, 3.085, 8.088], [1.54, 6.112, 8.191], [4.618, 6.114, 8.192], [1.54, 0.009, 8.212], [4.618, 0.01, 8.208], [3.08, 3.299, 9.156], [6.156, 3.299, 9.156], [3.078, 5.796, 9.262], [0.0, 5.796, 9.262], [3.081, 0.112, 9.301], [-0.002, 0.112, 9.301], [3.078, 1.816, 11.139], [0.001, 1.817, 11.139], [3.079, 6.402, 11.636], [0.001, 6.402, 11.636], [4.618, 8.698, 11.641], [1.54, 8.699, 11.642], [4.619, 4.043, 11.821], [1.54, 4.044, 11.819], [4.619, 1.652, 13.781], [1.54, 1.652, 13.782], [6.161, 8.541, 13.957], [3.077, 8.541, 13.957], [3.08, 3.948, 14.2], [0.001, 3.949, 14.201], [4.619, 6.257, 14.079], [1.541, 6.255, 14.08], [0.003, 6.353, 16.484], [0.0, 1.728, 16.283], [3.08, 6.353, 16.484], [3.083, 1.727, 16.282], [4.62, 4.032, 16.566], [4.62, 8.663, 16.337], [1.541, 4.029, 16.568], [1.542, 8.666, 16.334], [0.01, 3.971, 18.958], [0.01, 8.592, 18.733], [3.076, 3.971, 18.957], [3.074, 8.592, 18.733], [4.621, 1.674, 18.741], [4.621, 6.293, 18.929], [1.542, 1.675, 18.764], [1.542, 6.293, 18.957]]}}, {"contact_face": "(100)", "contact_strains_percent": [5.2, 5.2], "area_angstrom2": 47.4, "formula": "C45Au20Mg16Si50", "electron_barrier_eV": 0.5, "hole_barrier_eV": 1.72, "interface_energy_J_per_m2": 1.78, "k_mesh": [4, 4, 1], "largest_force_eV_per_angstrom": 0.063, "relaxation_settled": true, "thickest_mixed_layer_angstrom": 0.0, "contact_atoms": 36, "contact_atoms_over_3.6_angstrom_from_the_semiconductors": 24, "structure_from_the_learned_potential": {"lattice_angstrom": [[3.079, 6.157, 0.0], [-6.157, 3.079, 0.0], [2.288, -0.805, 35.454]], "species": ["Au", "Au", "Au", "Au", "Mg", "Mg", "Mg", "Mg", "Au", "Au", "Au", "Au", "Si", "Si", "Si", "Si", "Si", "C", "C", "C", "C", "C", "Si", "Si", "Si", "Si", "Si", "C", "C", "C", "C", "C", "Si", "Si", "Si", "Si", "Si", "C", "C", "C", "C", "C", "Si", "Si", "Si", "Si", "Si", "C", "C", "C", "C", "C", "Si", "Si", "Si", "Si", "Si", "C", "C", "C", "C", "C", "Si", "Si", "Si", "Si", "Si", "C", "C", "C", "C", "C", "Si", "Si", "Si", "Si", "Si", "C", "C", "C", "C", "C", "Si", "Si", "Si", "Si", "Si", "C", "C", "C", "C", "C", "Si", "Si", "Si", "Si", "Si", "C", "C", "C", "C", "C", "Si", "Si", "Si", "Si", "Si", "Au", "Au", "Au", "Au", "Mg", "Mg", "Mg", "Mg", "Au", "Au", "Au", "Au", "Mg", "Mg", "Mg", "Mg", "Au", "Au", "Au", "Au", "Mg", "Mg", "Mg", "Mg"], "cartesian_positions_angstrom": [[-4.726, 3.728, -15.336], [-1.42, 2.48, -15.321], [-0.149, 5.341, -15.187], [-2.923, 7.019, -15.206], [0.988, 3.19, -13.765], [2.099, 6.088, -13.764], [-2.46, 4.67, -13.666], [-0.61, 7.692, -13.664], [-4.828, 3.957, -12.552], [-1.318, 2.237, -12.535], [-2.856, 7.304, -12.18], [-0.218, 5.037, -12.17], [1.542, 4.624, -10.442], [-4.229, 4.599, -10.322], [-1.932, 1.568, -10.319], [-1.787, 4.633, -10.294], [-1.296, 7.688, -10.294], [1.544, 6.15, -9.318], [1.536, 3.096, -9.32], [-1.559, 3.076, -9.238], [-4.6, 3.09, -9.24], [-1.54, 6.16, -9.207], [0.002, 0.019, -8.206], [-0.002, 3.067, -8.208], [-3.087, 6.188, -8.162], [0.008, 6.134, -8.163], [-3.079, 3.082, -8.123], [-0.001, 1.543, -7.099], [-3.088, 7.723, -7.09], [0.009, 4.598, -7.091], [-3.088, 4.64, -7.071], [0.008, 7.681, -7.072], [-1.536, 4.62, -5.992], [-1.542, 7.698, -5.991], [-4.625, 4.623, -5.988], [1.539, 4.62, -5.989], [-1.533, 1.538, -5.988], [-4.619, 3.081, -4.903], [1.538, 3.082, -4.9], [1.54, 6.157, -4.9], [-1.538, 3.08, -4.903], [-1.54, 6.158, -4.904], [0.0, 6.157, -3.81], [-3.079, 3.079, -3.81], [-3.079, 6.157, -3.81], [0.0, 0.0, -3.81], [0.0, 3.079, -3.81], [-3.079, 1.539, -2.721], [-3.079, 4.618, -2.721], [-3.079, 7.696, -2.721], [0.0, 1.539, -2.721], [0.0, 4.618, -2.721], [1.539, 4.618, -1.633], [-1.539, 1.539, -1.633], [-1.539, 4.618, -1.633], [-1.539, 7.696, -1.633], [-4.618, 4.618, -1.633], [1.539, 6.157, -0.544], [-1.539, 3.079, -0.544], [-1.539, 6.157, -0.544], [-4.618, 3.079, -0.544], [1.539, 3.079, -0.544], [-3.079, 6.157, 0.544], [0.0, 0.0, 0.544], [0.0, 3.079, 0.544], [0.0, 6.157, 0.544], [-3.079, 3.079, 0.544], [-3.079, 7.696, 1.633], [0.0, 1.539, 1.633], [0.0, 4.618, 1.633], [-3.079, 1.539, 1.633], [-3.079, 4.618, 1.633], [-1.539, 4.618, 2.721], [-1.539, 7.696, 2.721], [-4.618, 4.618, 2.721], [1.539, 4.618, 2.721], [-1.539, 1.539, 2.721], [-1.539, 6.157, 3.81], [-4.618, 3.079, 3.81], [1.539, 3.079, 3.81], [1.539, 6.157, 3.81], [-1.539, 3.079, 3.81], [0.001, 3.074, 4.899], [0.002, 6.162, 4.897], [-3.08, 3.07, 4.897], [-3.079, 6.158, 4.899], [0.0, -0.002, 4.897], [0.018, 4.624, 5.978], [-3.096, 4.607, 5.979], [-3.054, 7.704, 5.998], [-0.023, 1.527, 5.998], [0.0, 7.695, 6.006], [-1.538, 4.614, 7.032], [1.567, 4.623, 7.07], [-4.644, 4.606, 7.07], [-1.554, 1.539, 7.114], [-1.523, 7.691, 7.115], [-4.616, 6.154, 8.112], [-1.532, 6.134, 8.146], [-1.546, 3.094, 8.149], [1.55, 6.158, 8.226], [-4.629, 3.071, 8.228], [-3.09, 5.904, 9.198], [0.016, 3.316, 9.202], [-0.022, 5.757, 9.223], [-3.053, 3.467, 9.231], [0.0, -0.002, 9.35], [-3.5, 7.466, 11.078], [0.406, 1.756, 11.085], [-0.671, 6.375, 11.444], [-2.428, 2.844, 11.458], [-0.026, 3.994, 12.567], [-3.082, 5.228, 12.567], [1.64, 6.706, 12.676], [-4.744, 2.513, 12.68], [0.734, 1.712, 14.103], [-3.842, 7.506, 14.089], [-0.863, 6.314, 14.236], [-2.251, 2.897, 14.25], [-1.643, 8.569, 15.679], [1.611, 6.797, 15.678], [-3.046, 5.272, 15.658], [-0.063, 3.946, 15.657], [0.78, 1.664, 17.172], [-2.355, 2.94, 17.183], [2.269, 4.464, 17.176], [-0.753, 6.276, 17.188], [-1.677, 8.483, 18.69], [1.639, 6.854, 18.693], [-2.978, 5.349, 18.689], [-0.122, 3.894, 18.69]]}, "structure_relaxed_in_r2scan": {"lattice_angstrom": [[3.079, 6.157, 0.0], [-6.157, 3.079, 0.0], [2.358, -0.775, 35.377]], "species": ["Au", "Au", "Au", "Au", "Mg", "Mg", "Mg", "Mg", "Au", "Au", "Au", "Au", "Si", "Si", "Si", "Si", "Si", "C", "C", "C", "C", "C", "Si", "Si", "Si", "Si", "Si", "C", "C", "C", "C", "C", "Si", "Si", "Si", "Si", "Si", "C", "C", "C", "C", "C", "Si", "Si", "Si", "Si", "Si", "C", "C", "C", "C", "C", "Si", "Si", "Si", "Si", "Si", "C", "C", "C", "C", "C", "Si", "Si", "Si", "Si", "Si", "C", "C", "C", "C", "C", "Si", "Si", "Si", "Si", "Si", "C", "C", "C", "C", "C", "Si", "Si", "Si", "Si", "Si", "C", "C", "C", "C", "C", "Si", "Si", "Si", "Si", "Si", "C", "C", "C", "C", "C", "Si", "Si", "Si", "Si", "Si", "Au", "Au", "Au", "Au", "Mg", "Mg", "Mg", "Mg", "Au", "Au", "Au", "Au", "Mg", "Mg", "Mg", "Mg", "Au", "Au", "Au", "Au", "Mg", "Mg", "Mg", "Mg"], "cartesian_positions_angstrom": [[-4.764, 3.686, -15.308], [-1.468, 2.492, -15.293], [-0.201, 5.315, -15.135], [-2.942, 7.031, -15.216], [1.004, 3.174, -13.808], [2.05, 6.078, -13.785], [-2.474, 4.724, -13.614], [-0.651, 7.633, -13.625], [-4.846, 3.973, -12.538], [-1.347, 2.224, -12.539], [-2.93, 7.353, -12.169], [-0.164, 4.94, -12.155], [1.529, 4.622, -10.404], [-4.214, 4.593, -10.329], [-1.924, 1.576, -10.324], [-1.762, 4.633, -10.275], [-1.304, 7.684, -10.295], [1.541, 6.157, -9.32], [1.55, 3.088, -9.32], [-1.554, 3.072, -9.224], [-4.59, 3.087, -9.237], [-1.535, 6.163, -9.196], [0.008, 0.022, -8.21], [0.003, 3.059, -8.206], [-3.081, 6.19, -8.16], [0.01, 6.133, -8.159], [-3.075, 3.08, -8.118], [0.004, 1.54, -7.093], [-3.086, 7.724, -7.087], [0.014, 4.596, -7.088], [-3.084, 4.638, -7.067], [0.011, 7.681, -7.064], [-1.534, 4.62, -5.993], [-1.541, 7.698, -5.991], [-4.622, 4.622, -5.988], [1.542, 4.62, -5.99], [-1.53, 1.538, -5.988], [-4.618, 3.08, -4.9], [1.539, 3.081, -4.898], [1.541, 6.157, -4.897], [-1.537, 3.08, -4.901], [-1.539, 6.158, -4.901], [0.0, 6.157, -3.81], [-3.079, 3.079, -3.81], [-3.079, 6.157, -3.81], [0.0, 0.0, -3.81], [0.0, 3.079, -3.81], [-3.079, 1.539, -2.721], [-3.079, 4.618, -2.721], [-3.079, 7.696, -2.721], [0.0, 1.539, -2.721], [0.0, 4.618, -2.721], [1.539, 4.618, -1.633], [-1.539, 1.539, -1.633], [-1.539, 4.618, -1.633], [-1.539, 7.696, -1.633], [-4.618, 4.618, -1.633], [1.539, 6.157, -0.544], [-1.539, 3.079, -0.544], [-1.539, 6.157, -0.544], [-4.618, 3.079, -0.544], [1.539, 3.079, -0.544], [-3.079, 6.157, 0.544], [0.0, 0.0, 0.544], [0.0, 3.079, 0.544], [0.0, 6.157, 0.544], [-3.079, 3.079, 0.544], [-3.079, 7.696, 1.633], [0.0, 1.539, 1.633], [0.0, 4.618, 1.633], [-3.079, 1.539, 1.633], [-3.079, 4.618, 1.633], [-1.539, 4.618, 2.721], [-1.539, 7.696, 2.721], [-4.618, 4.618, 2.721], [1.539, 4.618, 2.721], [-1.539, 1.539, 2.721], [-1.539, 6.157, 3.81], [-4.618, 3.079, 3.81], [1.539, 3.079, 3.81], [1.539, 6.157, 3.81], [-1.539, 3.079, 3.81], [-0.001, 3.075, 4.902], [0.001, 6.163, 4.9], [-3.081, 3.072, 4.9], [-3.079, 6.16, 4.903], [-0.001, 0.0, 4.901], [0.014, 4.624, 5.977], [-3.098, 4.609, 5.979], [-3.056, 7.706, 5.997], [-0.027, 1.529, 5.997], [-0.002, 7.697, 6.004], [-1.541, 4.616, 7.034], [1.564, 4.623, 7.069], [-4.651, 4.61, 7.071], [-1.563, 1.541, 7.12], [-1.521, 7.694, 7.119], [-4.623, 6.156, 8.107], [-1.532, 6.137, 8.143], [-1.55, 3.096, 8.152], [1.537, 6.152, 8.228], [-4.631, 3.082, 8.23], [-3.095, 5.925, 9.196], [0.015, 3.306, 9.205], [-0.036, 5.762, 9.24], [-3.059, 3.475, 9.241], [-0.01, -0.014, 9.318], [-3.428, 7.52, 11.067], [0.332, 1.694, 11.075], [-0.663, 6.372, 11.457], [-2.45, 2.854, 11.46], [0.034, 3.972, 12.53], [-3.145, 5.236, 12.525], [1.64, 6.672, 12.718], [-4.746, 2.549, 12.716], [0.714, 1.708, 14.124], [-3.804, 7.487, 14.067], [-0.878, 6.323, 14.228], [-2.202, 2.9, 14.233], [-1.631, 8.59, 15.683], [1.625, 6.778, 15.685], [-3.036, 5.244, 15.635], [-0.048, 3.979, 15.643], [0.778, 1.706, 17.141], [-2.313, 2.912, 17.149], [2.307, 4.448, 17.15], [-0.763, 6.306, 17.158], [-1.659, 8.514, 18.635], [1.684, 6.841, 18.649], [-2.955, 5.329, 18.622], [-0.108, 3.924, 18.647]]}}, {"contact_face": "(210)", "contact_strains_percent": [5.2, -5.9], "area_angstrom2": 47.4, "formula": "C45Au18Mg16Si50", "electron_barrier_eV": 0.42, "hole_barrier_eV": 1.8, "interface_energy_J_per_m2": 1.85, "k_mesh": [4, 4, 1], "largest_force_eV_per_angstrom": 0.046, "relaxation_settled": true, "thickest_mixed_layer_angstrom": 0.0, "contact_atoms": 34, "contact_atoms_over_3.6_angstrom_from_the_semiconductors": 24, "structure_from_the_learned_potential": {"lattice_angstrom": [[3.079, 6.157, 0.0], [-6.157, 3.079, 0.0], [-0.724, -0.365, 34.895]], "species": ["Au", "Au", "Mg", "Mg", "Au", "Mg", "Mg", "Au", "Au", "Au", "Si", "Si", "Si", "Si", "Si", "C", "C", "C", "C", "C", "Si", "Si", "Si", "Si", "Si", "C", "C", "C", "C", "C", "Si", "Si", "Si", "Si", "Si", "C", "C", "C", "C", "C", "Si", "Si", "Si", "Si", "Si", "C", "C", "C", "C", "C", "Si", "Si", "Si", "Si", "Si", "C", "C", "C", "C", "C", "Si", "Si", "Si", "Si", "Si", "C", "C", "C", "C", "C", "Si", "Si", "Si", "Si", "Si", "C", "C", "C", "C", "C", "Si", "Si", "Si", "Si", "Si", "C", "C", "C", "C", "C", "Si", "Si", "Si", "Si", "Si", "C", "C", "C", "C", "C", "Si", "Si", "Si", "Si", "Si", "Au", "Au", "Au", "Mg", "Mg", "Au", "Mg", "Mg", "Au", "Au", "Mg", "Mg", "Au", "Au", "Mg", "Mg", "Au", "Au", "Mg", "Mg", "Au", "Au", "Mg", "Mg"], "cartesian_positions_angstrom": [[-0.918, 3.89, -15.101], [0.743, 7.016, -14.904], [-3.574, 3.264, -14.422], [-1.946, 6.428, -14.379], [-4.7, 5.775, -13.917], [-0.354, 0.974, -12.858], [0.178, 4.91, -12.806], [-3.061, 1.532, -12.209], [-3.186, 7.564, -12.152], [-2.96, 4.62, -12.076], [-4.827, 4.619, -10.4], [-1.546, 7.711, -10.361], [-1.392, 1.544, -10.341], [-1.301, 4.622, -10.335], [1.344, 4.632, -10.309], [-4.633, 3.085, -9.284], [1.517, 3.066, -9.27], [-1.525, 6.176, -9.269], [-1.516, 3.086, -9.256], [1.536, 6.171, -9.241], [-3.078, 3.094, -8.196], [-3.084, 6.151, -8.197], [-3.08, 9.227, -8.163], [0.001, 6.184, -8.154], [0.003, 3.074, -8.142], [-3.079, 4.623, -7.099], [-3.08, 7.685, -7.092], [-3.081, 1.564, -7.086], [-0.001, 4.629, -7.079], [-0.0, 1.531, -7.072], [-1.541, 7.7, -5.992], [-1.542, 4.622, -5.991], [1.54, 4.618, -5.989], [-4.615, 4.617, -5.99], [-1.542, 1.544, -5.985], [-4.618, 3.08, -4.902], [1.54, 3.078, -4.903], [1.539, 6.158, -4.902], [-1.54, 3.083, -4.902], [-1.54, 6.161, -4.904], [0.0, 6.157, -3.81], [-3.079, 3.079, -3.81], [-3.079, 6.157, -3.81], [0.0, 0.0, -3.81], [0.0, 3.079, -3.81], [-3.079, 1.539, -2.721], [-3.079, 4.618, -2.721], [-3.079, 7.696, -2.721], [0.0, 1.539, -2.721], [0.0, 4.618, -2.721], [1.539, 4.618, -1.633], [-1.539, 1.539, -1.633], [-1.539, 4.618, -1.633], [-1.539, 7.696, -1.633], [-4.618, 4.618, -1.633], [1.539, 6.157, -0.544], [-1.539, 3.079, -0.544], [-1.539, 6.157, -0.544], [-4.618, 3.079, -0.544], [1.539, 3.079, -0.544], [-3.079, 6.157, 0.544], [0.0, 0.0, 0.544], [0.0, 3.079, 0.544], [0.0, 6.157, 0.544], [-3.079, 3.079, 0.544], [-3.079, 7.696, 1.633], [0.0, 1.539, 1.633], [0.0, 4.618, 1.633], [-3.079, 1.539, 1.633], [-3.079, 4.618, 1.633], [-1.539, 4.618, 2.721], [-1.539, 7.696, 2.721], [-4.618, 4.618, 2.721], [1.539, 4.618, 2.721], [-1.539, 1.539, 2.721], [-1.539, 6.157, 3.81], [-4.618, 3.079, 3.81], [1.539, 3.079, 3.81], [1.539, 6.157, 3.81], [-1.539, 3.079, 3.81], [-0.001, 3.077, 4.897], [-0.001, 6.156, 4.896], [-3.079, 3.077, 4.896], [-3.076, 6.156, 4.894], [0.002, -0.0, 4.899], [-3.072, 4.617, 5.989], [-0.006, 4.616, 5.992], [-0.004, 7.694, 5.994], [-3.073, 7.692, 5.992], [-0.002, 1.54, 5.998], [1.54, 4.616, 7.068], [-4.607, 4.622, 7.073], [-1.549, 1.54, 7.083], [-1.537, 7.689, 7.088], [-1.543, 4.609, 7.088], [1.533, 6.15, 8.157], [-4.604, 3.08, 8.161], [1.544, 3.087, 8.158], [-1.542, 6.141, 8.195], [-1.551, 3.076, 8.192], [0.003, 0.128, 9.214], [-3.093, 6.196, 9.265], [0.014, 6.038, 9.274], [-3.086, 3.064, 9.288], [0.011, 3.028, 9.294], [-3.361, 4.666, 11.104], [-2.87, 7.822, 11.106], [0.062, 7.567, 11.154], [0.636, 4.621, 11.625], [-0.248, 1.316, 11.619], [-1.484, 3.411, 12.789], [-2.205, 6.068, 13.177], [-4.165, 2.863, 13.268], [1.223, 2.427, 13.65], [2.459, 5.255, 13.833], [-1.629, 1.529, 14.636], [-0.081, 4.685, 14.752], [-2.724, 4.077, 15.472], [-1.146, 7.188, 15.485], [-5.354, 3.528, 16.051], [-3.796, 6.554, 16.072], [-0.279, 2.888, 16.892], [1.277, 5.947, 16.825], [-2.932, 2.26, 17.632], [-1.343, 5.374, 17.671], [-3.988, 4.779, 18.269], [-2.491, 7.817, 18.257], [-0.517, 1.032, 18.965], [1.073, 4.251, 19.104]]}, "structure_relaxed_in_r2scan": {"lattice_angstrom": [[3.079, 6.157, 0.0], [-6.157, 3.079, 0.0], [-0.721, -0.383, 34.847]], "species": ["Au", "Au", "Mg", "Mg", "Au", "Mg", "Mg", "Au", "Au", "Au", "Si", "Si", "Si", "Si", "Si", "C", "C", "C", "C", "C", "Si", "Si", "Si", "Si", "Si", "C", "C", "C", "C", "C", "Si", "Si", "Si", "Si", "Si", "C", "C", "C", "C", "C", "Si", "Si", "Si", "Si", "Si", "C", "C", "C", "C", "C", "Si", "Si", "Si", "Si", "Si", "C", "C", "C", "C", "C", "Si", "Si", "Si", "Si", "Si", "C", "C", "C", "C", "C", "Si", "Si", "Si", "Si", "Si", "C", "C", "C", "C", "C", "Si", "Si", "Si", "Si", "Si", "C", "C", "C", "C", "C", "Si", "Si", "Si", "Si", "Si", "C", "C", "C", "C", "C", "Si", "Si", "Si", "Si", "Si", "Au", "Au", "Au", "Mg", "Mg", "Au", "Mg", "Mg", "Au", "Au", "Mg", "Mg", "Au", "Au", "Mg", "Mg", "Au", "Au", "Mg", "Mg", "Au", "Au", "Mg", "Mg"], "cartesian_positions_angstrom": [[-0.892, 3.889, -15.148], [0.745, 7.016, -14.864], [-3.548, 3.261, -14.409], [-1.93, 6.421, -14.334], [-4.666, 5.778, -13.91], [-0.338, 1.035, -12.831], [0.158, 4.857, -12.797], [-3.06, 1.463, -12.198], [-3.213, 7.587, -12.144], [-2.936, 4.625, -12.09], [-4.802, 4.599, -10.395], [-1.553, 7.711, -10.36], [-1.387, 1.539, -10.33], [-1.306, 4.616, -10.34], [1.328, 4.638, -10.297], [-4.636, 3.076, -9.269], [1.514, 3.061, -9.272], [-1.523, 6.174, -9.269], [-1.514, 3.081, -9.249], [1.532, 6.171, -9.224], [-3.077, 3.091, -8.194], [-3.083, 6.147, -8.202], [-3.082, 9.221, -8.157], [-0.002, 6.186, -8.15], [0.001, 3.07, -8.143], [-3.079, 4.621, -7.094], [-3.082, 7.68, -7.084], [-3.081, 1.561, -7.075], [-0.001, 4.626, -7.075], [0.004, 1.53, -7.066], [-1.543, 7.698, -5.99], [-1.543, 4.621, -5.993], [1.539, 4.616, -5.989], [-4.613, 4.616, -5.989], [-1.54, 1.543, -5.985], [-4.618, 3.078, -4.898], [1.54, 3.078, -4.898], [1.539, 6.157, -4.899], [-1.54, 3.082, -4.898], [-1.54, 6.158, -4.9], [0.0, 6.157, -3.81], [-3.079, 3.079, -3.81], [-3.079, 6.157, -3.81], [0.0, 0.0, -3.81], [0.0, 3.079, -3.81], [-3.079, 1.539, -2.721], [-3.079, 4.618, -2.721], [-3.079, 7.696, -2.721], [0.0, 1.539, -2.721], [0.0, 4.618, -2.721], [1.539, 4.618, -1.633], [-1.539, 1.539, -1.633], [-1.539, 4.618, -1.633], [-1.539, 7.696, -1.633], [-4.618, 4.618, -1.633], [1.539, 6.157, -0.544], [-1.539, 3.079, -0.544], [-1.539, 6.157, -0.544], [-4.618, 3.079, -0.544], [1.539, 3.079, -0.544], [-3.079, 6.157, 0.544], [0.0, 0.0, 0.544], [0.0, 3.079, 0.544], [0.0, 6.157, 0.544], [-3.079, 3.079, 0.544], [-3.079, 7.696, 1.633], [0.0, 1.539, 1.633], [0.0, 4.618, 1.633], [-3.079, 1.539, 1.633], [-3.079, 4.618, 1.633], [-1.539, 4.618, 2.721], [-1.539, 7.696, 2.721], [-4.618, 4.618, 2.721], [1.539, 4.618, 2.721], [-1.539, 1.539, 2.721], [-1.539, 6.157, 3.81], [-4.618, 3.079, 3.81], [1.539, 3.079, 3.81], [1.539, 6.157, 3.81], [-1.539, 3.079, 3.81], [-0.002, 3.08, 4.903], [-0.003, 6.157, 4.902], [-3.079, 3.079, 4.899], [-3.075, 6.159, 4.898], [0.002, 0.003, 4.905], [-3.072, 4.619, 5.983], [-0.006, 4.619, 5.993], [-0.004, 7.698, 5.993], [-3.07, 7.696, 5.992], [-0.002, 1.544, 6.001], [1.542, 4.621, 7.068], [-4.601, 4.627, 7.076], [-1.552, 1.552, 7.092], [-1.534, 7.695, 7.096], [-1.547, 4.611, 7.094], [1.534, 6.159, 8.154], [-4.596, 3.085, 8.172], [1.549, 3.092, 8.147], [-1.541, 6.146, 8.198], [-1.554, 3.086, 8.206], [0.004, 0.144, 9.208], [-3.099, 6.212, 9.256], [0.017, 6.03, 9.268], [-3.088, 3.076, 9.32], [0.021, 3.06, 9.286], [-3.449, 4.728, 11.093], [-2.927, 7.846, 11.099], [0.119, 7.513, 11.19], [0.553, 4.659, 11.622], [-0.176, 1.362, 11.59], [-1.539, 3.392, 12.741], [-2.113, 6.067, 13.109], [-4.193, 2.838, 13.224], [1.278, 2.385, 13.663], [2.452, 5.163, 13.816], [-1.693, 1.49, 14.575], [-0.107, 4.63, 14.748], [-2.745, 4.098, 15.401], [-1.196, 7.166, 15.465], [-5.356, 3.529, 16.024], [-3.825, 6.55, 16.082], [-0.285, 2.846, 16.877], [1.277, 5.957, 16.779], [-2.925, 2.247, 17.571], [-1.316, 5.36, 17.629], [-3.953, 4.791, 18.274], [-2.477, 7.812, 18.227], [-0.503, 1.005, 18.92], [1.096, 4.24, 19.054]]}}], "notes_on_the_results": {"notes": ["the search could add or remove atoms at the chemical potentials given, as if from a reservoir, and the interface energy includes what that gained; had the two crystals been their only source, with pure elements left over, the same cells would give 2.30 J/m², or less if those elements reacted in turn"]}, "run_times": ["structure search with the learned potential PET-MAD, 5 runs (112 to 162 atoms): 388 to 576 s each on 16 vCPUs (AMD EPYC, Intel Xeon).", "r²SCAN relaxation in our DFT code, 4 runs (112 to 162 atoms): 61 to 196 s each on 16 vCPUs (Intel Xeon).", "r²SCAN single point in our DFT code (112 atoms): 221 s on 16 vCPUs (Intel Xeon).", "r²SCAN single point in our DFT code, 3 runs (129 to 162 atoms): 207 to 344 s each on 16 vCPUs (Intel Xeon)."]}